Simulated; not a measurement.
{"formula": "ScCd", "space_group": "Pm-3m", "property": "surface energy and work function", "of": {"face": "(1 1 1)", "terminations": ["Sc, with Cd at 1.02 Å beneath it as cut", "Cd, with Sc at 1.02 Å beneath it as cut"]}, "method": {"name": "r²SCAN on a slab", "program": "dft", "known_error": "In our r²SCAN tests, work functions were 0.2 eV too low on average and up to 0.7 (37 faces of 16 crystals), and five elements' mean surface energies within 21% of measurement; compounds' are untested."}, "notes": ["The surface stress is rough: in our test on one face of a metal, it went from 0.8 to 1.9 N/m with the mesh and the thickness.", "The cut breaks 27.9 Sc–Cd (3.05 Å), 14.0 Cd–Cd (3.52 Å) and 14.0 Sc–Sc (3.52 Å) bonds per nm², for the two new faces together.", "The slab's two sides differ, so its energy and stress are their means, and any pair of numbers is in the order of the terminations.", "The slab is bare and stoichiometric. A learned potential (PET-OMat) chose its cut and starting positions, from which r²SCAN relaxed it, with its middle held. A reconstruction may have been missed, and no other thickness was tried."], "values": {"mean_surface_energy_J_per_m2": 1.4, "work_function_eV": [2.86, 3.82], "mean_tensile_surface_stress_averaged_over_directions_N_per_m": 0.7, "outer_atoms_move_out_from_slab_middle_A": [{"Sc": -0.16}, {"Cd": -0.25}]}, "structure": {"cell": {"a": 3.522}, "sites": [["Sc", "1a", 0, 0, 0], ["Cd", "1b", 0.5, 0.5, 0.5]], "relaxed_in": "r²SCAN", "starting_structure": "a calculated one from the Materials Project", "slab": {"atoms": 16, "thickness_A": 16.3, "surface_cell": {"a": 4.98, "b": 4.98, "gamma": 60.0}}}, "ground_state": {"method": "r²SCAN", "program": "dft", "energy_above_hull_meV_per_atom": 0, "magnetic_order": "none"}, "notes_on_the_results": {"notes": ["Another cut of this face gives 1.39 J/m²."]}, "run_times": {"this_property": ["The learned potential PET-OMat, first guess at the structure, which DFT may not use (2 atoms): 10 s on 4 vCPUs (AMD EPYC).", "The learned potential PET-OMat, screening and relaxations of candidate slabs, 3 runs (at most 112 atoms): from 17 s (1 face) to 46 s (7 faces) on 16 vCPUs (AMD EPYC), summing to 84 s.", "r²SCAN relaxation in a fixed cell, 3 runs (cell with vacuum): from 15 s (16 atoms, 64 k-points, 4 steps) to 41 s (32 atoms, 40 k-points, 5 steps) on 16 vCPUs, summing to 72 s.", "r²SCAN relaxation in a fixed cell (8 atoms, 121 k-points, cell with vacuum, 4 steps): 43 s on 4 vCPUs (Intel Xeon Platinum 8488C).", "r²SCAN single point, 3 runs (cell with vacuum): from 13 s (16 atoms, 121 k-points) to 50 s (32 atoms, 77 k-points) on 16 vCPUs, summing to 82 s.", "r²SCAN single point, 5 runs: from 8 s (2 atoms, 4,864 k-points) to 86 s (4 atoms, 2,464 k-points) on 4 vCPUs, summing to 3.4 min.", "Together these used 81 vCPU-minutes.", "These runs were for 4 cuts of its faces together."]}}